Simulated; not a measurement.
{"formula": "Sr6Cr2RuO12", "space_group": "P-1", "property": "effective masses", "method": {"name": "r²SCAN+U without spin–orbit coupling or phonons, as the bare bands' conductivity masses, averaged over each edge's carriers at 300 K", "program": "The DFT code and BoltzTraP2 26.3.1"}, "notes": ["A carrier's mass is the harmonic mean over directions.", "The distance to the next band is the least at one k-point, among the states within 0.1 eV of the edge.", "A density-of-states mass is that of one band with both spins which would hold as many carriers.", "The moments are held in their order, which a real crystal may have lost at 300 K. Another order, even of nearly the same energy, can halve or double a heavy mass.", "Values are capped at 50 mₑ. A heavier mass is only rough, and the interpolation's noise can make it far too light.", "The calculated cell is nearly 3 copies of a smaller one. That folds the bands, so the next band can be the same one, brought from another wavevector.", "These masses can depend strongly on the U, and with the same U two codes differed by a quarter in one of our tests. Real carriers in such a crystal may hop as small polarons, which are left out.", "The remaining notes are on the crystal's structure and ground state.", "r²SCAN+U can choose the wrong magnetic order, or give one to a crystal that really has none.", "With a U, an order of the d orbitals can distort a crystal far more than it really does."], "caution": "Some of these results are doubtful; see the notes after them.", "values": {"electron_mass_mₑ": 4.0, "electron_masses_by_direction_mₑ": {"along [10−1]": 1.4, "at 25° from [101]": 21, "normal to the ac plane": "over 50"}, "electron_density_of_states_mass_mₑ": 7.9, "effective_density_of_conduction_states_at_300_K_per_cm3": 5.6e+20, "distance_to_the_next_conduction_band_of_its_spin_eV": 0.76, "distance_to_the_conduction_bottom_of_the_other_spin_eV": 2.06, "hole_mass_mₑ": 3.4, "hole_masses_by_direction_mₑ": {"at 10° from c": 2.0, "at 10° from the normal to the ac plane": 3.7, "at 6° from the normal to the bc plane": 7.9}, "hole_density_of_states_mass_mₑ": 2.1, "effective_density_of_valence_states_at_300_K_per_cm3": 7.8e+19, "distance_to_the_next_valence_band_of_its_spin_eV": 0.01, "distance_to_the_valence_top_of_the_other_spin_eV": 0.48}, "structure": {"cell": {"a": 5.44, "b": 6.847, "c": 8.564, "alpha": 112.11, "beta": 107.66, "gamma": 90.34}, "sites": [["Sr", "2i", 0.1168, 0.7134, 0.2432], ["Sr", "2i", 0.2139, 0.2904, 0.4359], ["Sr", "2i", 0.4521, 0.7078, 0.9033], ["Cr", "2i", 0.3363, 0.9993, 0.6634], ["Ru", "1a", 0, 0, 0], ["O", "1b", 0, 0, 0.5], ["O", "1f", 0.5, 0, 0.5], ["O", "2i", 0.0522, 0.3176, 0.1057], ["O", "2i", 0.1731, 0.0003, 0.8347], ["O", "2i", 0.28, 0.6843, 0.5631], ["O", "2i", 0.328, 0.0004, 0.1685], ["O", "2i", 0.3859, 0.316, 0.7736]], "relaxed_in": "r²SCAN+U (U = 1 eV on Cr)", "starting_structure": "a guess, made by putting other elements into another crystal's structure, and relaxing or resizing it with learned potentials"}, "ground_state": {"method": "r²SCAN+U", "program": "dft", "energy_above_hull_meV_per_atom": 6, "magnetic_order": "ferrimagnetic", "kind_of_order_is_decided_in_this_method": false}, "notes_on_the_results": {"notes": ["Electrons: 1.45 mₑ along [10−1], 21.0 at 25° from [101] and 58 normal to the ac plane, with a harmonic mean of 3.98. Their density-of-states mass, that of one band with both spins which would hold as many carriers as all their valleys do, is 7.92 mₑ. At the edge's own wavevector, the next band of its spin lies 0.93 eV higher. Among the states within 0.1 eV of the edge, that vertical distance falls to about 0.76 eV. The other spin's edge lies about 2.06 eV higher.", "The gap of these bands, 0.16 eV, is well under HSE06's, 0.67, but HSE06 can overstate the gaps of such compounds, so either may be the nearer.", "The real crystal may be a metal, without these band edges.", "The remaining notes are on the crystal's structure and ground state.", "The crystal's relaxation began in space group C2/m with 21 atoms in the primitive cell, and didn't keep that symmetry.", "The magnetic order is undecided, since the lowest states are too close to rank with confidence.", "The crystal has moments on Ru, which has no U, and in our tests on such compounds so narrow a gap in r²SCAN+U was typically a seventh of HSE06's.", "The ground state leaves out spin–orbit coupling, which is strong on Ru, and can change or remove the moments, and with them the order and any gap."], "on_the_method": {"known_error": "We have no test on magnets or on bands as narrow as its electrons' and holes', whose masses depend strongly on the functional and the U, and whose real carriers often hop as small polarons."}}, "run_times": {"this_property": ["r²SCAN+U single point with band energies, 6 runs (21 atoms, 180 k-points, spin-polarised): from 40 s (bands at 1 k-point) to 91 s (bands at 320 k-points) on 16 vCPUs (AMD EPYC), summing to 6.4 min.", "BoltzTraP2, band interpolation and Boltzmann transport (21 atoms, 7 bands, 629 irreducible k-points): 13 s on 4 vCPUs (AMD EPYC).", "Together these used 1.7 vCPU-hours."]}}